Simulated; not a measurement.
{"formula": "Ba3Hf2VO9", "space_group": "C2/m", "property": "band gap and magnetic moments under pressure", "method": {"name": "r²SCAN+U (U = 1 eV on V), from cells of slightly less and more volume with the shape and atoms relaxed, at 0 K", "program": "dft", "known_error": "In our tests of r²SCAN on nine mostly stiff crystals without moments, the gap's dE/d ln V was on average 1.0 eV from the measured one and its dE/dP 7 meV per GPa, though a soft crystal's error per GPa can be many times that, and those tests say nothing of a magnet's slopes."}, "notes": ["The slopes leave out spin–orbit coupling, which can change them.", "The remaining notes are on the crystal's structure and ground state.", "r²SCAN+U can choose the wrong magnetic order, or give one to a crystal that really has none.", "A U can give moments to a compound with one d electron that really has none, as it does the metal SrVO₃, and VO₂, whose ions really pair.", "With a U, an order of the d orbitals can distort a crystal far more than it really does."], "caution": "The crystal's structure or ground state is in some doubt; see the notes after the results.", "values": {"gap_slope_with_pressure_meV_per_GPa": -15.0, "gap_slope_with_log_volume_eV": 2.5, "least_direct_gap_slope_with_log_volume_eV": 2.33, "log_moment_slope_with_log_volume": 0.68, "hydrostatic_bulk_modulus_GPa": 167}, "structure": {"cell": {"a": 9.992, "b": 5.828, "c": 7.106, "beta": 90.89}, "sites": [["Ba", "2a", 0, 0, 0], ["Ba", "4i", 0.3341, 0, 0.3368], ["Hf", "4i", 0.334, 0, 0.8273], ["V", "2c", 0, 0, 0.5], ["O", "2b", 0, 0.5, 0], ["O", "4e", 0.25, 0.25, 0], ["O", "4i", 0.1534, 0, 0.6578], ["O", "8j", 0.0846, 0.2452, 0.3398]], "relaxed_in": "r²SCAN+U (U = 1 eV on V)", "starting_structure": "a calculated one from the Alexandria database"}, "ground_state": {"method": "r²SCAN+U", "program": "dft", "energy_above_hull_meV_per_atom": 33, "band_gap_eV": 1.17, "band_gap_with_spin_orbit_eV": 1.17, "magnetic_order": "antiferromagnetic"}, "notes_on_the_results": {"notes": ["With 2% less and more volume (steps of 0.02 in ln V), and the shape and atoms relaxed, in the same magnetic order, the pressure changes by +3.50 and −3.16 GPa, which is a bulk modulus of 167 GPa. Each 1% of volume changes a by 0.31%, b by 0.35% and c by 0.34%, and the angles too.", "The r²SCAN+U gap changes by −48 meV when squeezed and by +52 meV when stretched, so dE/d ln V is 2.50 eV and dE/dP is −15.0 meV per GPa.", "The least direct gap changes by −44 meV when squeezed and by +49 meV when stretched, so its dE/d ln V is 2.33 eV and its dE/dP is −14.0 meV per GPa.", "The integral of the spin density's size, which is 0.08 μB per atom, changes by −1.29% when squeezed and by +1.42% when stretched, so d ln m/d ln V is 0.68.", "The remaining notes are on the crystal's structure and ground state.", "The crystal's relaxation began in space group P-3m1 with 15 atoms in the primitive cell, and didn't keep that symmetry.", "The lowest calculated mixture of competing phases rests on the fitted energy of V, with which that metal's compounds are usually off by 0.1 eV for each of its atoms, and seldom by over 0.3. Alloys and other metal-rich compounds of V are left out in r²SCAN+U, and one of them might lower the mixture."]}, "run_times": {"this_property": ["r²SCAN+U relaxation in a fixed cell, 9 runs (30 atoms, 96 k-points, spin-polarised): from 99 s (2 steps) to 3.8 min (5 steps) on 16 vCPUs (AMD EPYC), summing to 28 min.", "r²SCAN+U single point with band energies, 3 runs (30 atoms, 96 k-points, bands at 41 k-points, spin-polarised): 65 to 85 s each on 16 vCPUs (AMD EPYC), summing to 3.7 min.", "Together these used 8.5 vCPU-hours."]}}